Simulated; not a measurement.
{"formula": "Nb3Fe5B2", "space_group": "P4/mbm", "property": "plasma frequency and Fermi velocity", "method": {"name": "r²SCAN", "program": "The DFT code and BoltzTraP2 26.3.1", "known_error": "In our tests on 28 metals, its plasma frequencies missed the measured ones by 13% in the median and were mostly too high, most of all in the magnets Fe and FeSn, at 1.7 and 2.6 times the measured."}, "notes": ["BoltzTraP2 interpolated the bands from 336 irreducible k-points. The sums over the Fermi surface are at 300 K, without spin–orbit coupling. The plasma frequency is Drude's, unscreened. All electrons are taken to have one mean free path λ, which isn't calculated. Correlations that make electrons heavier are left out.", "These are the figures of the magnetic order that is given, and can change much with that order.", "The remaining notes are on the crystal's structure and ground state.", "r²SCAN puts the magnetic metals Cr, Fe and Co too low in energy beside many of their compounds, so one that has been made can seem unstable, most of all where that element is among its competing phases.", "r²SCAN can give a metal moments that are too large, or that the real one lacks, and can choose the wrong order."], "caution": "The crystal's structure or ground state is in some doubt; see the notes after the results.", "structure": {"cell": {"a": 8.717, "c": 3.025}, "sites": [["Nb", "2a", 0, 0, 0], ["Nb", "4g", 0.1749, 0.6749, 0], ["Fe", "2c", 0, 0.5, 0.5], ["Fe", "8j", 0.0696, 0.2222, 0.5], ["B", "4g", 0.3813, 0.8813, 0]], "relaxed_in": "r²SCAN", "starting_structure": "a calculated one from the Alexandria database"}, "values": {"plasma_frequency_eV": 2.43, "rms_fermi_velocity_1e5_m_per_s": 2.82, "resistivity_times_mean_free_path_1e-16_ohm_m2": 26.1, "lowest_plasma_frequency_eV": 1.39, "highest_plasma_frequency_eV": 3.71, "resistivity_times_mean_free_path_along_best_axis_1e-16_ohm_m2": 12.2, "resistivity_times_mean_free_path_along_worst_axis_1e-16_ohm_m2": 61.2, "spin_polarisation_of_current_percent": 13}, "ground_state": {"method": "r²SCAN", "program": "dft", "energy_above_hull_meV_per_atom": 172, "magnetic_order": "ferrimagnetic", "kind_of_order_is_decided_in_this_method": false}, "notes_on_the_results": {"notes": ["The plasma frequency is 1.39 eV in the ab plane and 3.71 along c, with a root mean square of 2.43.", "The resistivity times λ is 61.2 × 10⁻¹⁶ Ω m² in the ab plane and 12.2 along c, with a harmonic mean of 26.1.", "The mean plasma frequency is 1.82 eV for the majority spin and 1.60 eV for the minority spin, which add in squares. In these sums the two spins have 0.18 and 0.15 states per eV and atom, with root-mean-square velocities of 2.85 and 2.78 × 10⁵ m/s. With one relaxation time, the current's spin polarisation is 13%, in favour of the majority spin.", "The remaining notes are on the crystal's structure and ground state.", "The magnetic order is undecided, since the lowest states are too close to rank with confidence."]}, "run_times": {"this_property": ["r²SCAN single point with band energies, 5 runs (20 atoms, 352 k-points, spin-polarised): from 31 s (bands at 55 k-points) to 89 s (bands at 320 k-points) on 16 vCPUs (AMD EPYC), summing to 4.9 min.", "BoltzTraP2, band interpolation and Boltzmann transport, 3 runs (20 atoms, 20 bands): from 5 s (55 irreducible k-points) to 6 s (336 irreducible k-points) on 4 vCPUs (AMD EPYC), summing to 17 s.", "Together these used 80 vCPU-minutes."]}}